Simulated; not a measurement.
{"formula": "Cu2AgAl2", "space_group": "P4/mbm", "property": "Bader charges", "method": {"name": "r²SCAN, with Bader's analysis of the density", "program": "our DFT code", "known_error": "In our tests on over 100 crystals, our DFT code's and VASP's mean charges of an element differed by 0.01 e in the median, and by about 0.3 e at most, in perchlorates, where our DFT code's match a calculation with all the electrons."}, "notes": ["A Bader charge is not an oxidation state: in a salt it's usually smaller, and in an alloy it also counts how the atoms share the space.", "Our own script averages the atoms' charges, and gives any maximum of the density on a bond between two like atoms of a non-metal or metalloid to those atoms.", "Electrons between the atoms, as in an electride, count as an atom's unless the density has a maximum there."], "structure": {"cell": {"a": 7.188, "c": 2.744}, "sites": [["Cu", "4g", 0.1233, 0.6233, 0], ["Ag", "2a", 0, 0, 0], ["Al", "4h", 0.3273, 0.8273, 0.5]], "relaxed_in": "r²SCAN", "starting_structure": "a calculated one from the Alexandria database"}, "values": {"mean_charges_e": {"Cu": -1.29, "Ag": -0.24, "Al": 1.42}, "mean_basin_volumes_Å3": {"Cu": 17.6, "Ag": 18.2, "Al": 8.8}}, "ground_state": {"method": "r²SCAN", "program": "our DFT code", "energy_above_hull_meV_per_atom": 100, "magnetic_order": "none"}, "run_times": {"this_property": ["Our DFT code, r²SCAN single point with Bader charges (10 atoms, 600 k-points): 34 s on 4 vCPUs (Intel Xeon)."]}}